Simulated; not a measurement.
{"formula": "SrFe2As2", "space_group": "I4/mmm", "property": "the optical frequencies, with the atoms that move in each", "method": {"name": "lattice dynamics at Γ, starting from the crystal as relaxed in AM05", "program": "VASP 6.6.1", "run_in": "AM05", "as_run": ["VASP calculated the vibrations at Γ from displacements in AM05, for the relaxed crystal."], "in_general": "The harmonic frequencies at the zone centre of the primitive cell are calculated in the ground state's own method and magnetic order, for a metal or an insulator. They leave out the longitudinal shift, anharmonicity and the rest of the zone, so they can't show that a crystal is stable. Against 15 or more crystals' measurements, r²SCAN's and HSE06's highest frequency was typically 2 or 3% off, more if soft. Our DFT code gives the force constants, or VASP the forces on displaced atoms, from which our own scripts take them. The scripts impose the crystal's symmetry and the acoustic sum rule, and find the modes."}, "notes": ["VASP calculated the vibrations at Γ from displacements in AM05, for the relaxed crystal."], "values": {"lowest_optical_vibration_at_Γ_in_cm⁻¹": 120, "highest_vibration_at_Γ_without_the_longitudinal_shift_in_cm⁻¹": 328}, "structure": {"cell": {"a": 3.921, "c": 11.287}, "sites": [["Sr", "2a", 0, 0, 0], ["Fe", "4d", 0, 0.5, 0.25], ["As", "4e", 0, 0, 0.3535]], "relaxed_in": "AM05", "starting_structure": "a measured one from the Crystallography Open Database"}, "notes_on_the_results": {"notes": ["Optical vibrations at Γ in cm⁻¹, each with the element that has the largest share of its kinetic energy: 120 (×2, 75% Sr), 124 (75% Sr), 155 (×2, 72% As), 225 (100% Fe), 228 (100% As), 278 (60% Fe), 304 (×2, 55% Fe), 328 (×2, 72% Fe).", "Each element's frequency in cm⁻¹, if one of its atoms moved in every primitive cell, all in step, with the other atoms held, as a root mean square over sites and directions: Sr 105, Fe 249 and As 211. That leaves out the forces between an atom and its own copies, the nearest 3.9 Å away, so an atom that moved alone could be far faster. The root mean square of all the frequencies at Γ, with the three acoustic ones as zero, is 212 cm⁻¹."]}, "run_times": {"this_calculation": ["VASP, AM05 forces in one displaced cell for Γ phonons, 7 runs (5 atoms, 972 k-points): 67 s to 2.7 min each on 16 vCPUs, summing to 11 min."]}}